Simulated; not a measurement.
{"title": "Al(CH₃)₂* + H* → AlCH₃* + CH₄(g), at two bonded surface atoms (In–H and N–Al(CH₃)₂) on InN(10-10)", "sort": "elimination from an adsorbed fragment", "process": "epitaxy on InN from the vapour, or its doping, pretreatment or contamination", "equation": "Al(CH₃)₂* + H* → AlCH₃* + CH₄(g)", "surface": "InN(10-10): the unreconstructed m-plane. It is clean but for the reacting site. The site is two bonded surface atoms (In and N), of which the first bears H and the second Al(CH₃)₂. In the equation, * marks a group on the surface.", "series": [{"series": "elimination from an adsorbed fragment, as the crystal changes (reaction: Al(CH₃)₂* + H* → AlCH₃* + CH₄(g); face: (10-10); cover of the other sites: none; site: two bonded surface atoms; group's atom: the anion)", "what_changes": "the crystal", "here": "InN, at two bonded surface atoms (In–H and N–Al(CH₃)₂)"}, {"series": "elimination from an adsorbed fragment, as the reaction changes (crystal: InN; face: (10-10); cover of the other sites: none; site: two bonded surface atoms; group's atom: the anion)", "what_changes": "the reaction", "here": "Al(CH₃)₂* + H* → AlCH₃* + CH₄(g), at two bonded surface atoms (In–H and N–Al(CH₃)₂)"}], "method": {"slab": "The slab has 6 atomic layers, and was built at the bulk's r²SCAN+rVV10 lattice constants. Its lowest two layers are held, as is the underside's ending of H. The top's reconstruction and cover were chosen, and weren't tested against others. For this record DFT relaxed all but the 48 held atoms of the slab's 122 (AlIn₄₈C₂H₂₃N₄₈), in a periodic cell of 14.15 by 11.41 Å at 90° (1.61 nm²) that is 25 Å high.", "dft": "Plane-wave PAW DFT in our DFT code, with a cutoff of 510 eV (around which the plane waves fade out), a 2×2 mesh of k-points shifted from Γ by 0.5 and 0.5 of a step, Gaussian smearing of 0.02 eV and a dipole correction. Each gas is one molecule in a box, at the same cutoff. Structures were converged on r²SCAN+rVV10's own forces, to 0.03 eV/Å unless a doubt says otherwise, by our optimiser, in which a learned potential only chooses the next point. Each energy is then a single point with a search for lower electronic states, magnetic ones included. The values in HSE06-D3(BJ), rev-vdW-DF2 and RPBE are such single points on r²SCAN+rVV10's structures, and not those methods' own minima or saddles. RPBE has no dispersion term, so can put a state that dispersion binds, as it does a large adsorbed molecule, far too high.", "search": "Paths were searched with the potential PET-MAD (PET-MAD-S 1.6, learned from r²SCAN without spin), with D3(BJ) added. From 2 choices of reacting atoms it relaxed 137 poses with the bonds half made, tried to climb from 18 of them to saddles, and drove the bonds from 10 other starts, and found 11 paths, repeats included. 3 of the lowest paths were then tried in DFT. The record gives one that runs downhill from the gas if there is one, and otherwise the lowest, preferring those without side reactions. Each saddle has a negative curvature in DFT, and was followed down on both sides. A lower path, or another reaction altogether, may exist.", "zero_point_terms": "They are harmonic, from the vibrations of 14 atoms at and around the reacting bonds, with all the others held. Each is for r²SCAN+rVV10's own states, and needn't suit a method whose value is between others."}, "known_errors": ["This sort of step hasn't been checked against measurements. Where 17 of our saddles' energies from the gas were set against experiments, mostly for small molecules on silicon and metals, r²SCAN+rVV10 was off by 0.38 eV on average (70% of their mean size), and too low in 16. On the same structures the error was 0.30 eV (55%) in rev-vdW-DF2, 0.28 eV (51%) in RPBE.", "In 94 random steps of this kind, a second search with two to four times the tries found a path more than 0.1 eV lower, or one with no barrier, in 6, where barriers averaged 1.0 eV. Six slower ones hadn't ended, and neither search can find a mechanism that wasn't among its routes.", "On our structures, mostly of non-metals, VASP's single points repeated 133 of r²SCAN+rVV10's barriers to 0.008 eV on average (1% of their mean size), and 159 reaction energies to 0.012 eV (1%). A finer k-mesh moved such values by under 0.01 eV on average (under 1%), and by 0.17 eV at most.", "Energies are electronic ones, extrapolated to no smearing, with no zero-point, thermal or entropy terms and no spin–orbit coupling. They hold for this slab and coverage, and the slab's size wasn't varied for this case."], "doubts": ["Some of these results are doubtful; see the notes after them."], "reacting_bonds": {"site_and_mechanism": "the group's CH₃ leaves with the other site's H", "bonds_to_form": ["C119–H113"], "bonds_to_break": ["Al114–C119", "In2–H113"]}, "outcome": "One saddle was found on the path.", "values": [{"quantity": "barrier", "definition": "The energy of the saddle less that of the surface before the step.", "eV": {"r²SCAN+rVV10": 1.52, "HSE06-D3(BJ)": 1.66, "rev-vdW-DF2": 1.29, "RPBE": 1.26}, "agreement": "The slab's 3 methods with dispersion span 0.37 eV, or 24% of r²SCAN+rVV10's value.", "zero_point_term_to_add_eV": {"r²SCAN+rVV10": -0.04}}, {"quantity": "reverse barrier", "definition": "The energy of the saddle less that of the path's end.", "eV": {"r²SCAN+rVV10": 1.46, "HSE06-D3(BJ)": 1.46, "rev-vdW-DF2": 1.56, "RPBE": 1.72}, "agreement": "The slab's 3 methods with dispersion span 0.10 eV, or 7% of r²SCAN+rVV10's value.", "zero_point_term_to_add_eV": {"r²SCAN+rVV10": -0.16}}, {"quantity": "reaction energy", "definition": "The energy of the products apart less that of the surface before the step. It's negative where the step releases energy. The surface after was relaxed from this path's end, and may not be in its lowest form.", "eV": {"r²SCAN+rVV10": 0.31, "HSE06-D3(BJ)": 0.47, "rev-vdW-DF2": -0.12, "RPBE": -0.61}, "agreement": "The slab's 3 methods with dispersion disagree on the sign, and span 0.59 eV, or 190% of r²SCAN+rVV10's value. RPBE, without dispersion, has the opposite sign to r²SCAN+rVV10.", "zero_point_term_to_add_eV": {"r²SCAN+rVV10": 0.1}}, {"quantity": "reaction energy to the lowest product found", "definition": "The same equation's energy, to the lowest product found, which DFT relaxed from a like state that this or another case had reached on the same face. This case's series take this value. In it In2 is bonded to N6, N23 and N22; Al114 is bonded to N31, C115, N7 and N6.", "eV": {"r²SCAN+rVV10": 0.08, "HSE06-D3(BJ)": 0.12, "rev-vdW-DF2": -0.32, "RPBE": -0.93}, "agreement": "The slab's 3 methods with dispersion disagree on the sign, and span 0.44 eV. RPBE, without dispersion, has the opposite sign to r²SCAN+rVV10."}, {"quantity": "reaction energy before anything leaves", "definition": "The energy of the path's end less that of the surface before the step.", "eV": {"r²SCAN+rVV10": 0.06, "HSE06-D3(BJ)": 0.2, "rev-vdW-DF2": -0.27, "RPBE": -0.46}, "agreement": "The slab's 3 methods with dispersion disagree on the sign, and span 0.47 eV. RPBE, without dispersion, has the opposite sign to r²SCAN+rVV10.", "zero_point_term_to_add_eV": {"r²SCAN+rVV10": 0.11}}, {"quantity": "desorption energy of what leaves", "definition": "The energy of the products apart less that of the path's end. It includes the surface's relaxation afterwards, and no barrier to it was searched for.", "eV": {"r²SCAN+rVV10": 0.24, "HSE06-D3(BJ)": 0.27, "rev-vdW-DF2": 0.16, "RPBE": -0.16}, "agreement": "The slab's 3 methods with dispersion agree on the sign, and span 0.11 eV, or 46% of r²SCAN+rVV10's value. RPBE, without dispersion, has the opposite sign to r²SCAN+rVV10.", "zero_point_term_to_add_eV": {"r²SCAN+rVV10": -0.01}}], "rate_constants": {"about": "log₁₀ of rates in s⁻¹ over one saddle at one site, by harmonic transition-state theory. Each takes its method's energies, and r²SCAN+rVV10's quantum vibrations of the atoms that the zero-point terms cover, with those under 50 cm⁻¹ raised to that. The spread is that of the methods with dispersion. It isn't the whole error, since tunnelling, other paths, anharmonic motion and the other atoms' entropy are left out. None is given where a barrier is too low for the theory, or from a molecule that the method binds by under 3kT. They haven't been checked against measurements, and aren't rates of growth or etching.", "tables": [{"of": "From the surface before the step over the saddle.", "rates": [{"celsius": 400, "log10_per_second": {"r²SCAN+rVV10": 2.4, "HSE06-D3(BJ)": 1.4, "rev-vdW-DF2": 4.1, "RPBE": 4.3}, "spread_in_decades": 2.7}, {"celsius": 550, "log10_per_second": {"r²SCAN+rVV10": 4.5, "HSE06-D3(BJ)": 3.6, "rev-vdW-DF2": 5.9, "RPBE": 6.0}, "spread_in_decades": 2.3}, {"celsius": 700, "log10_per_second": {"r²SCAN+rVV10": 5.9, "HSE06-D3(BJ)": 5.2, "rev-vdW-DF2": 7.1, "RPBE": 7.2}, "spread_in_decades": 1.9}]}, {"of": "Backwards from the path's end over the saddle. The molecule can desorb instead, so this doesn't rank gases by how readily they react.", "rates": [{"celsius": 400, "log10_per_second": {"r²SCAN+rVV10": 0.7, "HSE06-D3(BJ)": 0.7, "rev-vdW-DF2": null, "RPBE": null}}, {"celsius": 550, "log10_per_second": {"r²SCAN+rVV10": 2.5, "HSE06-D3(BJ)": 2.5, "rev-vdW-DF2": null, "RPBE": null}}, {"celsius": 700, "log10_per_second": {"r²SCAN+rVV10": null, "HSE06-D3(BJ)": 3.7, "rev-vdW-DF2": null, "RPBE": null}}]}]}, "notes": ["HSE06-D3(BJ)'s values are less sure, since the program warned of the path's end (gap may close)."], "states": {"about": "All of these are r²SCAN+rVV10's, unless a key names another method. An atom's number is its place in the cell, and a bonded neighbour is any atom within about 1.3 times the sum of the covalent radii, which at a saddle can be a mere contact. Energies count from the surface before the step, with any arriving gas far away. An imaginary wavenumber is from DFT's curvature along a direction that the optimiser's model gave, so its size is a lower limit. Stiff vibrations are the harmonic ones above 1300 cm⁻¹, of the atoms around the reacting bonds alone. Atoms' moments are Hirshfeld's. A slab's gap and edges are those of the whole thin slab at its k-points, surface states and underside included, so they aren't the material's own. Those points omit Γ, so they can overstate even the slab's gap, and serve only to compare states. Where a molecule has no bound empty level, its LUMO is a state of its box. The dipole is the whole cell's, and is positive where its positive end is on top.", "in_order": [{"state": "the surface before the step", "is": "a minimum", "energy_eV": 0.0, "lengths_Å": {"C119–H113": 3.02, "Al114–C119": 1.99, "In2–H113": 1.73}, "bonded_neighbours_Å": {"In2": "H113 1.73, N23 2.19, N6 2.20, N22 2.20", "H113": "In2 1.73", "Al114": "N6 1.99, N7 2.01, C119 1.99, C115 1.99", "C119": "H121 1.09, H120 1.10, H122 1.10, Al114 1.99"}, "bader_charges_e": {"In2": 1.41, "H113": -0.34, "Al114": 2.43, "C119": -0.72}, "gap_eV": {"r²SCAN+rVV10": 1.17, "HSE06-D3(BJ)": 1.81}, "band_edges_from_the_vacuum_eV": {"r²SCAN+rVV10": {"highest_filled": -5.49, "lowest_empty": -4.32}, "HSE06-D3(BJ)": {"highest_filled": -5.88, "lowest_empty": -4.08}}, "dipole_e_Å": 0.38}, {"state": "the path's start", "is": "a minimum", "energy_eV": 0.0, "lengths_Å": {"C119–H113": 3.02, "Al114–C119": 1.99, "In2–H113": 1.73}}, {"state": "the saddle", "is": "a saddle", "energy_eV": 1.52, "lengths_Å": {"C119–H113": 1.51, "Al114–C119": 2.14, "In2–H113": 1.96}, "angles_deg": {"Al114–C119–H113": 70, "In2–H113–C119": 168}, "imaginary_wavenumber_per_cm": 1188, "bonded_neighbours_Å": {"In2": "H113 1.96, N22 2.19, N23 2.24, N6 2.30", "H113": "In2 1.96", "Al114": "N6 1.92, N7 1.98, C115 1.98, C119 2.14", "C119": "H121 1.09, H122 1.09, H120 1.11, Al114 2.14"}, "bader_charges_e": {"In2": 1.04, "H113": -0.04, "Al114": 2.44, "C119": -0.57}, "gap_eV": {"r²SCAN+rVV10": 0.54, "HSE06-D3(BJ)": 0.82}, "dipole_e_Å": 0.65}, {"state": "the path's end", "is": "a minimum", "energy_eV": 0.06, "lengths_Å": {"C119–H113": 1.09, "Al114–C119": 4.06, "In2–H113": 3.95}, "bonded_neighbours_Å": {"In2": "N22 2.16, N23 2.18, N6 2.27", "H113": "C119 1.09", "Al114": "N6 1.86, N7 1.90, C115 1.94", "C119": "H113 1.09, H121 1.09, H120 1.09, H122 1.10"}, "bader_charges_e": {"In2": 1.03, "H113": 0.0, "Al114": 2.35, "C119": -0.06}, "moments_muB": {"cell": 0.0, "In2": 0.17}, "gap_eV": {"r²SCAN+rVV10": 0.37, "HSE06-D3(BJ)": 0.47}, "dipole_e_Å": 0.83}, {"state": "the surface after the step", "is": "a minimum", "stiff_vibrations_per_cm": [1438, 1441, 3000, 3076, 3109], "bonded_neighbours_Å": {"In2": "N23 2.13, N22 2.14, N6 2.20", "Al114": "N6 1.88, N7 1.89, C115 1.94"}, "bader_charges_e": {"In2": 1.2, "Al114": 2.34}, "gap_eV": {"r²SCAN+rVV10": 0.56, "HSE06-D3(BJ)": 0.72}, "band_edges_from_the_vacuum_eV": {"r²SCAN+rVV10": {"highest_filled": -4.4, "lowest_empty": -3.83}, "HSE06-D3(BJ)": {"highest_filled": -4.31, "lowest_empty": -3.59}}, "dipole_e_Å": 0.71}, {"state": "the leaving gas", "is": "a molecule of CH₄", "lengths_Å": {"C119–H113": 1.09}, "bonded_neighbours_Å": {"H113": "C119 1.09", "C119": "H120 1.09, H121 1.09, H122 1.09, H113 1.09"}, "bader_charges_e": {"H113": -0.01, "C119": 0.02}, "homo_lumo_gap_eV": {"r²SCAN+rVV10": 9.74, "HSE06-D3(BJ)": 10.18}}]}, "structures": {"about": "Positions in Å of the reacting groups and the atoms that hold them, with the vacuum along +z. The slab is periodic in its plane, so two bonded atoms may be printed a cell apart. The minima and saddles are r²SCAN+rVV10's.", "the path's start": "In2 5.30 2.81 14.99; N6 5.60 4.99 14.93; N7 8.63 5.05 14.83; N22 3.58 2.16 13.78; N23 7.00 2.15 13.78; H113 5.00 2.16 16.56; Al114 7.14 5.19 16.17; C115 7.19 6.98 17.04; C119 7.50 3.65 17.38; H120 8.42 3.90 17.91; H121 6.71 3.51 18.13; H122 7.65 2.64 16.97", "the saddle": "In2 5.31 2.78 15.06; N6 5.57 5.06 14.90; N7 8.57 5.01 14.92; N22 3.60 2.16 13.84; N23 7.00 2.14 13.73; H113 6.36 3.26 16.64; Al114 7.03 5.24 16.14; C115 7.10 6.91 17.20; C119 7.36 3.77 17.65; H120 8.20 4.46 17.88; H121 6.68 3.80 18.50; H122 7.81 2.78 17.61", "the path's end": "In2 5.34 2.80 14.95; N6 5.55 5.06 14.93; N7 8.55 5.00 14.95; N22 3.60 2.17 13.84; N23 7.03 2.14 13.73; H113 8.13 2.22 17.68; Al114 7.03 5.08 16.07; C115 7.09 5.48 17.97; C119 9.15 1.90 17.44; H120 9.75 2.76 17.14; H121 9.61 1.47 18.33; H122 9.11 1.11 16.68"}, "notes_on_the_results": {"doubts": ["As relaxed, the surface differs from the surface as it was built and described: it has gained 1 N–Al bond.", "In the lowest product the surface's own N31–In43 parted too. The equation doesn't show that, and its energy includes it.", "The search met a form of the surface 0.32 eV below the one that it began from, and energies count from the lower. A state that doesn't share that form may be too high by about as much."]}, "run_times": ["relaxations with the learned potential PET-MAD and D3(BJ) (122 atoms): 37 s on 8 vCPUs (Intel Xeon).", "search for the step's paths with the learned potential PET-MAD and D3(BJ) (122 atoms): 3,295 s on 16 vCPUs (AMD EPYC).", "r²SCAN+rVV10 relaxation in our DFT code, with the learned potential PET-MAD choosing the steps, 6 runs (117 to 122 atoms): 65 to 1,435 s each on 16 vCPUs (AMD EPYC, AMD EPYC 9755, Intel Xeon).", "r²SCAN+rVV10 single point in our DFT code, with a search for lower electronic states, 10 runs (117 to 122 atoms): 158 to 2,269 s each on 16 vCPUs (AMD EPYC, AMD EPYC 9755, Intel Xeon).", "r²SCAN+rVV10 search for saddles and their ends in our DFT code, with the learned potential PET-MAD choosing the steps (122 atoms): 6,877 s on 16 vCPUs (Intel Xeon).", "search for the lowest product with the learned potential PET-MAD and D3(BJ) (122 atoms): 274 s on 16 vCPUs (AMD EPYC).", "r²SCAN+rVV10 relaxation of a molecule in our DFT code, with the learned potential PET-MAD choosing the steps (5 atoms): 20 s on 8 vCPUs (Intel Xeon).", "r²SCAN+rVV10 single point of a molecule in our DFT code, with a search for lower electronic states (5 atoms): 23 s on 8 vCPUs (Intel Xeon).", "rev-vdW-DF2 single point in our DFT code, with a search for lower electronic states, 2 runs (117 to 122 atoms): 161 to 465 s each on 16 vCPUs (AMD EPYC, AMD EPYC 9755).", "RPBE single point in our DFT code, with a search for lower electronic states, 2 runs (117 to 122 atoms): 139 to 425 s each on 16 vCPUs (AMD EPYC, AMD EPYC 9755).", "HSE06-D3(BJ) single point in our DFT code, with a search for lower electronic states (117 atoms): 2,081 s on 16 vCPUs (AMD EPYC 9755).", "rev-vdW-DF2 single point of a molecule in our DFT code, with a search for lower electronic states (5 atoms): 20 s on 8 vCPUs (Intel Xeon).", "RPBE single point of a molecule in our DFT code, with a search for lower electronic states (5 atoms): 12 s on 8 vCPUs (Intel Xeon).", "HSE06-D3(BJ) single point of a molecule in our DFT code, with a search for lower electronic states (5 atoms): 21 s on 8 vCPUs (Intel Xeon).", "HSE06-D3(BJ) single point in our DFT code, with a search for lower electronic states (122 atoms): 28 s on one H100.", "rev-vdW-DF2 single points on 3 structures in our DFT code, with a search for lower electronic states (122 atoms): 425 s on 16 vCPUs (AMD EPYC).", "RPBE single points on 3 structures in our DFT code, with a search for lower electronic states (122 atoms): 457 s on 16 vCPUs (AMD EPYC).", "HSE06-D3(BJ) single points on 3 structures in our DFT code, with a search for lower electronic states (122 atoms): 183 s on one H100.", "r²SCAN+rVV10 force constants by finite differences in our DFT code, 4 runs (117 to 122 atoms): 1,619 to 25,382 s each on 16 vCPUs (AMD EPYC, Intel Xeon).", "r²SCAN+rVV10 force constants by finite differences in our DFT code (5 atoms): 113 s on 8 vCPUs (AMD EPYC 9755)."]}